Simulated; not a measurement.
{"formula": "SrMg2Ag2", "space_group": "I4/mmm", "property": "electric field gradients and quadrupole couplings", "method": {"name": "r²SCAN", "program": "dft", "known_error": "In our tests on 74 crystals, 83 quadrupole couplings of various elements lay typically 10% from the measured ones, and within 25% four times in five, though small ones can be far off."}, "notes": ["The gradients are for atoms at rest. Vzz is the tensor's principal value of largest size. A coupling is the size of eQVzz/h, for the isotope's tabulated quadrupole moment Q (Stone, IAEA, INDC(NDS)-0833, 2021). A site's number counts its element's sites in the structure's order.", "The remaining notes are on the crystal's structure and ground state.", "Another structure of this formula, one from OQMD in space group I4/mmm too but with its atoms arranged differently, lies 48 meV per atom below the crystal."], "caution": "Some of these results are doubtful; see the notes after them.", "values": {"sites": {"Sr": {"Vzz_1e21_V_per_m2": 0.97, "asymmetry": 0.0, "isotope": "87Sr", "quadrupole_coupling_size_MHz": 7.18, "highest_NQR_line_MHz": 1.2}, "Mg1": {"Vzz_1e21_V_per_m2": -1.43, "asymmetry": 0.57, "Vzz_axis": "at right angles to c", "isotope": "25Mg", "quadrupole_coupling_size_MHz": 6.88, "highest_NQR_line_MHz": 1.96}, "Mg2": {"Vzz_1e21_V_per_m2": -0.49, "asymmetry": 0.0, "Vzz_axis": "along c (towards a neighbouring Ag)", "isotope": "25Mg", "quadrupole_coupling_size_MHz": 2.37, "highest_NQR_line_MHz": 0.712}, "Ag1": {"Vzz_1e21_V_per_m2": 3.93, "asymmetry": 0.0}, "Ag2": {"Vzz_1e21_V_per_m2": -3.01, "asymmetry": 0.0}}}, "structure": {"cell": {"a": 4.753, "c": 22.299}, "sites": [["Sr", "4e", 0, 0, 0.1311], ["Mg", "4c", 0, 0.5, 0], ["Mg", "4e", 0, 0, 0.3101], ["Ag", "4d", 0, 0.5, 0.25], ["Ag", "4e", 0, 0, 0.432]], "relaxed_in": "r²SCAN", "starting_structure": "a calculated one from the Alexandria database"}, "ground_state": {"method": "r²SCAN", "program": "dft", "energy_above_hull_meV_per_atom": 56, "magnetic_order": "none"}, "notes_on_the_results": {"notes": ["At Sr, Ag1 and Ag2, a coarser mesh of k-points may change the gradient by up to a quarter, or by 0.04 × 10²¹ V/m² where it is small."]}, "run_times": {"this_property": ["r²SCAN single point with electric field gradients, 2 runs (10 atoms): 9 s (1,600 k-points) and 12 s (800 k-points) on 16 vCPUs."]}}